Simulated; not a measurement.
{"formula": "Cu2C3N3H3I2", "space_group": "Cmc2_1", "property": "electric field gradients and quadrupole couplings", "method": {"name": "r²SCAN", "program": "dft", "known_error": "In our tests on 74 crystals, 83 quadrupole couplings of various elements lay typically 10% from the measured ones, and within 25% four times in five, though small ones can be far off."}, "notes": ["The gradients are for atoms at rest. Vzz is the tensor's principal value of largest size. A coupling is the size of eQVzz/h, for the isotope's tabulated quadrupole moment Q (Stone, IAEA, INDC(NDS)-0833, 2021). A site's number counts its element's sites in the structure's order.", "Spin–orbit coupling is left out, which can move the gradients at and beside I. In our tests it moved some heavy elements' by next to nothing, and Bi's in Bi₂Se₃ by over half.", "Our tests had no ²H, and no ¹⁴N in a molecule. Where water or a CH₃, NH₃ or NH₄ group turns, a measured coupling is an average, and can be far smaller.", "The remaining notes are on the crystal's structure and ground state.", "r²SCAN binds monovalent Cu in halides too weakly against divalent Cu and the metal, by 0.3 to 0.5 eV for each Cu atom in our tests against measurement. So it makes the real CuCl, CuBr and CuI unstable, and halides with less Cu too stable.", "r²SCAN puts Cu's and Ag's filled d levels too high, so such a compound's gap is typically 0.6 to 1.1 eV too narrow, and can close."], "caution": "Some of these results are doubtful; see the notes after them.", "structure": {"cell": {"a": 15.532, "b": 7.729, "c": 6.934}, "sites": [["Cu", "8b", 0.1862, 0.1623, 0], ["C", "4a", 0, 0.2052, 0.0378], ["C", "8b", 0.0723, 0.3952, 0.2251], ["N", "4a", 0, 0.4644, 0.2909], ["N", "8b", 0.0759, 0.2645, 0.098], ["H", "4a", 0, 0.1014, 0.9327], ["H", "8b", 0.1331, 0.4472, 0.2755], ["I", "8b", 0.1823, 0.1604, 0.622]], "relaxed_in": "r²SCAN", "starting_structure": "a measured one from the Crystallography Open Database"}, "values": {"sites": {"Cu": {"Vzz_1e21_V_per_m2": -3.81, "asymmetry": 0.83, "Vzz_axis": "towards a neighbouring N", "isotope": "63Cu", "quadrupole_coupling_size_MHz": 20.3, "highest_NQR_line_MHz": 11.2}, "C1": {"Vzz_1e21_V_per_m2": 3.48, "asymmetry": 0.71}, "C2": {"Vzz_1e21_V_per_m2": 3.78, "asymmetry": 0.76}, "N1": {"Vzz_1e21_V_per_m2": -9.62, "asymmetry": 0.32, "isotope": "14N", "quadrupole_coupling_size_MHz": 4.76, "highest_NQR_line_MHz": 3.95}, "N2": {"Vzz_1e21_V_per_m2": -6.57, "asymmetry": 0.21, "isotope": "14N", "quadrupole_coupling_size_MHz": 3.25, "highest_NQR_line_MHz": 2.61}, "H1": {"Vzz_1e21_V_per_m2": 2.76, "asymmetry": 0.07, "isotope": "2H", "quadrupole_coupling_size_MHz": 0.19, "highest_NQR_line_MHz": 0.146}, "H2": {"Vzz_1e21_V_per_m2": 2.7, "asymmetry": 0.07, "isotope": "2H", "quadrupole_coupling_size_MHz": 0.187, "highest_NQR_line_MHz": 0.144}, "I": {"Vzz_1e21_V_per_m2": -17.9, "asymmetry": 0.05, "isotope": "127I", "quadrupole_coupling_size_MHz": 298, "highest_NQR_line_MHz": 89.5}}}, "ground_state": {"method": "r²SCAN", "program": "dft", "energy_above_hull_meV_per_atom": 179, "magnetic_order": "none"}, "notes_on_the_results": {"notes": ["By Löwdin's projections, Cu's d orbitals hold 9.86 electrons, and dxy + dx²−y² − (dxz + dyz)/2 − dz² is +0.03, with z along the axis of Vzz. These counts move charge from anions to cations, so they compare only between sites with like neighbours, and to about 0.03 electron. A positive imbalance makes Vzz more positive, but uneven p orbitals, which aren't counted, often outweigh it.", "Where the asymmetry is near 1, Vzz's sign and axis say little."]}, "run_times": {"this_property": ["r²SCAN single point with electric field gradients (26 atoms, 90 k-points): 21 s on 16 vCPUs (AMD EPYC).", "r²SCAN single point (26 atoms, 90 k-points): 21 s on 16 vCPUs (AMD EPYC).", "Together these used 11 vCPU-minutes."]}}